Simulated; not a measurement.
{"subject": "Diffusion of Ir along the coincidence interface of Cu(111) with bcc Ta(110)", "series": ["Solutes and the host's own atoms diffusing along the coincidence interface of Cu(111) with bcc Ta(110), in which the moving element changes", "Diffusion of Ir along interfaces of Cu (fcc), in which the liner or cap changes"], "method": "Plane-wave PAW r²SCAN, at a cutoff of 570 eV, with no spin–orbit coupling, zero-point energy, tunnelling or entropy. The periodic cell has 138 sites and one defect, 8.8 Å from its images. Its size is fixed, as are the atoms at its second interface, 14.7 Å away through the Cu and 9.3 Å on the other side. The perfect crystal's cell has 108 sites, and meshes that are about as dense. A learned potential proposed the defect's forms and the hops between them, some of several atoms at once, from 4.5 Å into the Cu, where heights are negative, to 1.0 Å beyond the interface. The guest wasn't tried on the sites of the Ta or inside that, where it may lie lower. An optimiser of ours then relaxed on r²SCAN's forces the forms that might be lowest, and the forms and saddles of the lowest routes, aiming at 0.03 eV/Å, on 5 k-points and with a Gaussian smearing of 0.25 eV. Those runs had no spin. It passed by those of the host's hops that the potential, corrected by the case's DFT results, put about 0.3 eV or more under their route's top. For some lesser hop it found only a path that stays under the route's top, and no saddle. Hops in which atoms pass from site to site in a ring round the cell were left out. Each relaxed hop was traced from end to end, in steps that move no atom by more than about 1 Å, so a short one may have no points but its ends and its top. No frequencies were calculated. Each energy is a single point on 31 k-points, with a search for lower electronic states, extrapolated from a smearing of 0.15 eV. There the program solves a few k-points and interpolates to the rest, and the search's trials take a coarser mesh. The other methods are such single points on r²SCAN's deciding structures, on 31 k-points, scaled to their own volume of Cu: PBEsol (360 eV, lengths × 0.9964) and RPBE (360 eV, lengths × 1.0269). Lengths, charges and moments are r²SCAN's. A route is a chain of hops that carries Ir on without end, at least partly along the named direction, and its migration barrier is its highest point over that defect's lowest form. A guest and its vacancy or extra atom travel together, within about half the cell's width, so routes on which they part are left out. Each activation energy counts from the lowest state in its own cell, so where the interface binds the mover it can have a higher one than the crystal and still carry more. An activation energy adds the cost of forming that defect from the lowest state of Ir in the same cell, with the host's atoms taken from or given to the perfect crystal.", "known_errors": "In random cases without a gap, a second search, twice as hard and on another potential, changed the easiest direction's value by 0.03 eV on average (2% of the mean value), and by over 0.1 eV in 4 of 32, and the other direction's by 0.02 eV on average (1% of the mean value), and by over 0.1 eV in 3 of 32. In tests, mostly of metals' grain boundaries, a new search in a cell of about twice the area changed the easiest direction's value by 0.15 eV on average (8% of the mean value), and by over 0.1 eV in 7 of 12, and the other direction's by 0.13 eV on average (6% of the mean value), and by over 0.1 eV in 3 of 11. One ordered boundary or interface at 0 K isn't a real one, which is more disordered and has many routes.", "lab_check": "This sort missed its lab check, of activation energies along wires' interfaces. Differences between liners or caps were off by 0.39 eV, or 128% of their measured size. Real liners and caps are often amorphous, and ours are crystals.", "clean_interface": {"method": "r²SCAN", "surface_cells_of_wire_and_partner": [14, 10], "angle_between_their_shortest_lattice_vectors_deg": 10.2, "wire_strain_percent": 0, "partner_principal_strains_percent": [3.1, -2.7], "wire_thickness_A": 14.7, "partner_thickness_A": 9.2, "wire_atoms_in_a_full_layer": 14, "wire_atoms_added_at_the_interface": 0, "wires_outer_layers": [{"atoms": 14, "spacing_from_the_partners_first_layer_A": 2.31}], "pairs_across_the_interface": {"Cu-Ta": {"shortest_A": 2.53, "within_3.62_A": {"pairs_per_nm2": 58.1, "mean_A": 2.99}}}, "work_of_separation_J_m2": 3.49, "work_of_parting_one_layer_within_the_wire_J_m2": 3.08, "found_by": "learned potentials' searches over translations and the number of the wire's atoms, with the lowest forms relaxed in r²SCAN. The orientation and termination were chosen, and the interface was kept sharp."}, "doubts": ["Some of these results are doubtful; see the notes after them."], "in_the_perfect_crystal": [{"defect": "Ir on a site", "searched": {"PET-MAD": {"starts": 5, "forms": 1}, "r²SCAN": {"forms": 1}}, "forms": [{"form": "A", "Ir": {"neighbours_A": {"Cu": [2.56, 2.56, 2.56, 2.56, 2.56, 2.56, 2.56, 2.56, 2.56, 2.56, 2.56, 2.56]}, "next_atom_beyond_those_A": 3.58, "Voronoi_volume_A3": 11.9, "from_the_nearest_Cu_site_A": 0.0, "Bader_charge_e": -0.68}, "over_the_lowest_form_eV": {"r²SCAN": 0.0}}], "lowest_form_over_the_lowest_state_of_Ir_here_eV": {"r²SCAN": 0.0, "PBEsol": 0.0, "RPBE": 0.0}}, {"defect": "Ir in place of Cu, with one Cu vacancy", "searched": {"PET-MAD": {"starts": 20, "forms": 6, "paths": 9}, "r²SCAN": {"forms": 6, "paths": 1}}, "forms": [{"form": "A", "Ir": {"neighbours_A": {"Cu": [2.55, 2.55, 2.55, 2.55, 2.56, 2.56, 2.56, 2.56, 2.56, 2.57, 2.57, 2.57]}, "next_atom_beyond_those_A": 3.58, "Voronoi_volume_A3": 11.8, "from_the_nearest_Cu_site_A": 0.01, "Bader_charge_e": -0.69}, "emptiest_Cu_site_before_it_was_emptied": {"neighbours_A": {"Cu": [2.53, 2.53, 2.53, 2.53, 2.53, 2.53, 2.53, 2.53, 2.53, 2.53, 2.53, 2.53]}, "next_atom_beyond_those_A": 3.58, "Voronoi_volume_A3": 11.4}, "nearest_atom_to_that_site_now_A": 2.49, "Ir_to_that_A": 3.56, "over_the_lowest_form_eV": {"r²SCAN": 0.0}}, {"form": "B", "Ir": {"neighbours_A": {"Cu": [2.56, 2.56, 2.56, 2.56, 2.56, 2.56, 2.56, 2.56, 2.57, 2.57, 2.57, 2.57]}, "next_atom_beyond_those_A": 3.58, "Voronoi_volume_A3": 11.9, "from_the_nearest_Cu_site_A": 0.01, "Bader_charge_e": -0.68}, "emptiest_Cu_site_before_it_was_emptied": {"neighbours_A": {"Cu": [2.53, 2.53, 2.53, 2.53, 2.53, 2.53, 2.53, 2.53, 2.53, 2.53, 2.53, 2.53]}, "next_atom_beyond_those_A": 3.58, "Voronoi_volume_A3": 11.4}, "nearest_atom_to_that_site_now_A": 2.48, "Ir_to_that_A": 6.68, "over_the_lowest_form_eV": {"r²SCAN": 0.03}}, {"form": "C", "Ir": {"neighbours_A": {"Cu": [2.55, 2.55, 2.56, 2.56, 2.56, 2.56, 2.56, 2.56, 2.56, 2.56, 2.57, 2.57]}, "next_atom_beyond_those_A": 3.57, "Voronoi_volume_A3": 11.9, "from_the_nearest_Cu_site_A": 0.01, "Bader_charge_e": -0.68}, "emptiest_Cu_site_before_it_was_emptied": {"neighbours_A": {"Cu": [2.53, 2.53, 2.53, 2.53, 2.53, 2.53, 2.53, 2.53, 2.53, 2.53, 2.53, 2.53]}, "next_atom_beyond_those_A": 3.58, "Voronoi_volume_A3": 11.4}, "nearest_atom_to_that_site_now_A": 2.49, "Ir_to_that_A": 5.65, "over_the_lowest_form_eV": {"r²SCAN": 0.07}}, {"form": "D", "Ir": {"neighbours_A": {"Cu": [2.52, 2.53, 2.53, 2.53, 2.55, 2.55, 2.57, 2.57, 2.58, 2.58, 2.58]}, "next_atom_beyond_those_A": 3.52, "Voronoi_volume_A3": 12.7, "from_the_nearest_Cu_site_A": 0.05, "Bader_charge_e": -0.65}, "emptiest_Cu_site_before_it_was_emptied": {"neighbours_A": {"Cu": [2.53, 2.53, 2.53, 2.53, 2.53, 2.53, 2.53, 2.53, 2.53, 2.53, 2.53, 2.53]}, "next_atom_beyond_those_A": 3.58, "Voronoi_volume_A3": 11.4}, "nearest_atom_to_that_site_now_A": 2.48, "Ir_to_that_A": 2.48, "over_the_lowest_form_eV": {"r²SCAN": 0.12}}], "lowest_form_over_the_lowest_state_of_Ir_here_eV": {"r²SCAN": 1.1, "PBEsol": 1.21, "RPBE": 0.95}, "main_hops": [{"hop": 1, "between_forms": ["D", "D"], "atoms_that_move_A": [["Ir", 2.44]], "Ir_at_the_top": {"neighbours_A": {"Cu": [2.41, 2.42, 2.42, 2.42, 2.71, 2.71, 2.71, 2.71]}, "next_atom_beyond_those_A": 3.29, "Voronoi_volume_A3": 14.8, "Bader_charge_e": -0.54}, "top_over_its_two_ends_eV": {"r²SCAN": [1.42, 1.42]}, "top_over_the_lowest_form_eV": {"r²SCAN": 1.53}}], "lowest_route_in_any_direction": {"hops_in_a_repeat": 4, "repeat_A": 2.53, "highest_hop": 1, "migration_barrier_eV": {"r²SCAN": 1.53, "PBEsol": 1.52, "RPBE": 1.41}}}, {"defect": "Ir as an interstitial, or on a site beside an interstitial Cu atom", "not_calculated": "The learned potential put this defect's forms, and any routes that it found, over 1 eV above another's."}], "at_the_interface": [{"defect": "Ir on a site", "searched": {"PET-MAD": {"starts": 44, "forms": 28}, "r²SCAN": {"forms": 6}}, "forms": [{"form": "A", "Ir": {"height_A": -0.84, "neighbours_A": {"Ta": [2.54, 2.73, 2.97, 3.1], "Cu": [2.55, 2.55, 2.61, 2.65, 2.67, 2.68, 2.78, 2.82, 2.82]}, "next_atom_beyond_those_A": 3.62, "Voronoi_volume_A3": 13.6, "from_the_nearest_Cu_site_A": 0.21, "Bader_charge_e": -1.12}, "over_the_lowest_form_eV": {"r²SCAN": 0.0}}, {"form": "B", "Ir": {"height_A": -0.83, "neighbours_A": {"Cu": [2.54, 2.56, 2.6, 2.61, 2.7, 2.71, 2.78, 2.79, 2.84], "Ta": [2.57, 2.75, 2.76]}, "next_atom_beyond_those_A": 3.3, "Voronoi_volume_A3": 13.5, "from_the_nearest_Cu_site_A": 0.24, "Bader_charge_e": -1.13}, "over_the_lowest_form_eV": {"r²SCAN": 0.03}}, {"form": "C", "Ir": {"height_A": -0.84, "neighbours_A": {"Cu": [2.54, 2.57, 2.59, 2.59, 2.68, 2.74, 2.77, 2.82, 2.82], "Ta": [2.56, 2.77, 2.79]}, "next_atom_beyond_those_A": 3.31, "Voronoi_volume_A3": 13.6, "from_the_nearest_Cu_site_A": 0.23, "Bader_charge_e": -1.12}, "over_the_lowest_form_eV": {"r²SCAN": 0.06}}], "lowest_form_over_the_lowest_state_of_Ir_here_eV": {"r²SCAN": 0.0, "PBEsol": 0.0, "RPBE": 0.0}}, {"defect": "Ir in place of Cu, with one Cu vacancy", "searched": {"PET-MAD": {"starts": 292, "forms": 243, "paths": 214}, "r²SCAN": {"forms": 24, "paths": 11, "further_tops_looked_at": 6}}, "forms": [{"form": "A", "Ir": {"height_A": -0.82, "neighbours_A": {"Cu": [2.54, 2.56, 2.59, 2.66, 2.68, 2.7, 2.75, 2.8, 2.88], "Ta": [2.56, 2.76, 2.77]}, "next_atom_beyond_those_A": 3.27, "Voronoi_volume_A3": 13.6, "from_the_nearest_Cu_site_A": 0.25, "Bader_charge_e": -1.12}, "emptiest_Cu_site_before_it_was_emptied": {"height_A": -1.41, "neighbours_A": {"Cu": [2.41, 2.42, 2.43, 2.45, 2.46, 2.49, 2.5, 2.53, 2.62], "Ta": [2.53]}, "next_atom_beyond_those_A": 3.44, "Voronoi_volume_A3": 11.8}, "nearest_atom_to_that_site_now_A": 2.25, "Ir_to_that_A": 4.7, "over_the_lowest_form_eV": {"r²SCAN": 0.0}}, {"form": "B", "Ir": {"height_A": -0.83, "neighbours_A": {"Ta": [2.54, 2.79, 2.8], "Cu": [2.54, 2.56, 2.59, 2.64, 2.68, 2.73, 2.75, 2.82, 2.86]}, "next_atom_beyond_those_A": 3.26, "Voronoi_volume_A3": 13.6, "from_the_nearest_Cu_site_A": 0.25, "Bader_charge_e": -1.12}, "emptiest_Cu_site_before_it_was_emptied": {"height_A": -1.41, "neighbours_A": {"Cu": [2.42, 2.44, 2.44, 2.45, 2.47, 2.48, 2.49, 2.5, 2.63], "Ta": [2.54]}, "next_atom_beyond_those_A": 3.35, "Voronoi_volume_A3": 11.9}, "nearest_atom_to_that_site_now_A": 2.15, "Ir_to_that_A": 4.7, "over_the_lowest_form_eV": {"r²SCAN": 0.02}}, {"form": "C", "Ir": {"height_A": -0.85, "neighbours_A": {"Cu": [2.5, 2.57, 2.59, 2.67, 2.68, 2.68, 2.77, 2.87], "Ta": [2.52, 2.77, 2.9, 3.07]}, "next_atom_beyond_those_A": 3.56, "Voronoi_volume_A3": 14.1, "from_the_nearest_Cu_site_A": 0.36, "Bader_charge_e": -1.15}, "emptiest_Cu_site_before_it_was_emptied": {"height_A": -1.41, "neighbours_A": {"Cu": [2.42, 2.44, 2.44, 2.45, 2.47, 2.48, 2.49, 2.5, 2.63], "Ta": [2.54]}, "next_atom_beyond_those_A": 3.35, "Voronoi_volume_A3": 11.9}, "nearest_atom_to_that_site_now_A": 2.12, "Ir_to_that_A": 2.35, "over_the_lowest_form_eV": {"r²SCAN": 0.05}}, {"form": "D", "Ir": {"height_A": -0.8, "neighbours_A": {"Cu": [2.56, 2.61, 2.64, 2.67, 2.7, 2.74, 2.79, 2.8], "Ta": [2.6, 2.66, 2.75, 3.17]}, "next_atom_beyond_those_A": 3.73, "Voronoi_volume_A3": 14.5, "from_the_nearest_Cu_site_A": 0.3, "Bader_charge_e": -1.15}, "emptiest_Cu_site_before_it_was_emptied": {"height_A": -1.1, "neighbours_A": {"Cu": [2.42, 2.48, 2.5, 2.51, 2.55, 2.63, 2.64, 2.66, 2.67], "Ta": [2.61, 2.97, 3.16]}, "next_atom_beyond_those_A": 3.52, "Voronoi_volume_A3": 13.0}, "nearest_atom_to_that_site_now_A": 1.75, "Ir_to_that_A": 2.49, "over_the_lowest_form_eV": {"r²SCAN": 0.49}}, {"form": "E", "Ir": {"height_A": -0.9, "neighbours_A": {"Cu": [2.5, 2.53, 2.6, 2.64, 2.66, 2.67, 2.73, 2.81, 2.82], "Ta": [2.52, 2.72, 2.93]}, "next_atom_beyond_those_A": 3.54, "Voronoi_volume_A3": 13.5, "from_the_nearest_Cu_site_A": 0.22, "Bader_charge_e": -1.08}, "emptiest_Cu_site_before_it_was_emptied": {"height_A": -1.23, "neighbours_A": {"Cu": [2.41, 2.45, 2.47, 2.48, 2.53, 2.53, 2.53, 2.54, 2.71], "Ta": [2.57]}, "next_atom_beyond_those_A": 3.13, "Voronoi_volume_A3": 12.4}, "nearest_atom_to_that_site_now_A": 2.21, "Ir_to_that_A": 4.18, "over_the_lowest_form_eV": {"r²SCAN": 0.5}}], "lowest_form_over_the_lowest_state_of_Ir_here_eV": {"r²SCAN": 0.5, "PBEsol": 0.6, "RPBE": 0.57}, "main_hops": [{"hop": 1, "between_forms": ["one that isn't listed", "one that isn't listed"], "atoms_that_move_A": [["Ir", 2.75], ["Cu", 2.66], ["Cu", 2.43]], "Ir_at_the_top": {"height_A": -0.8, "neighbours_A": {"Cu": [2.5, 2.59, 2.6, 2.7, 2.87, 2.93, 2.97, 3.1], "Ta": [2.57, 2.59, 2.78]}, "next_atom_beyond_those_A": 3.37, "Voronoi_volume_A3": 15.4, "Bader_charge_e": -1.09}, "top_over_the_lowest_form_eV": {"r²SCAN": 1.35}}, {"hop": 2, "between_forms": ["E", "D"], "atoms_that_move_A": [["Cu", 2.52], ["Ir", 2.42], ["Cu", 1.99], ["Cu", 0.8]], "Ir_at_the_top": {"height_A": -0.86, "neighbours_A": {"Cu": [2.41, 2.49, 2.63, 2.68, 2.73, 2.79, 2.79], "Ta": [2.59, 2.69, 2.73]}, "next_atom_beyond_those_A": 3.09, "Voronoi_volume_A3": 14.0, "Bader_charge_e": -1.08}, "top": "A saddle that converged only to 0.15 eV/Å.", "top_over_its_two_ends_eV": {"r²SCAN": [0.98, 0.99]}, "top_over_the_lowest_form_eV": {"r²SCAN": 1.48}}], "lowest_route_along_[-101]": {"highest_hop": 2, "migration_barrier_eV": {"r²SCAN": 1.48, "PBEsol": 1.47, "RPBE": 1.13}}, "lowest_route_along_[1-21]": {"highest_hop": 2, "migration_barrier_eV": {"r²SCAN": 1.48, "PBEsol": 1.47, "RPBE": 1.13}}}, {"defect": "Ir as an interstitial, or on a site beside an interstitial Cu atom", "not_calculated": "The learned potential put this defect's forms, and any routes that it found, over 1 eV above another's."}], "result": {"in the perfect crystal": {"carried_in_r²SCAN_by": "Ir in place of Cu, with one Cu vacancy", "activation_energy_eV": {"r²SCAN": 2.64, "PBEsol": 2.73, "RPBE": 2.36}}, "along [-101]": {"carried_in_r²SCAN_by": "Ir in place of Cu, with one Cu vacancy", "activation_energy_eV": {"r²SCAN": 1.98, "PBEsol": 2.07, "RPBE": 1.7}}, "along [1-21]": {"carried_in_r²SCAN_by": "Ir in place of Cu, with one Cu vacancy", "activation_energy_eV": {"r²SCAN": 1.98, "PBEsol": 2.07, "RPBE": 1.7}}, "segregation_energy_eV_negative_if_bound": {"r²SCAN": -1.17, "PBEsol": -1.12, "RPBE": -1.13}, "easiest_top_over_the_lowest_state_in_the_perfect_crystal_eV": {"r²SCAN": 0.81, "PBEsol": 0.95, "RPBE": 0.57}, "easiest_direction_less_the_perfect_crystal_eV": {"r²SCAN": -0.66, "PBEsol": -0.65, "RPBE": -0.65}, "agreement": "The methods agree on the sign. In r²SCAN, PBEsol and RPBE the activation energy is lower along the interface. They span 0.01 eV, or 2% of the largest.", "with_the_segregation_energy_counted": {"about": "That difference plus the segregation energy is the change in the activation energy of the flux of Ir, while it's dilute and in equilibrium with the perfect crystal. A strongly bound one soon fills its sites, and then gains less.", "easiest_direction_less_the_perfect_crystal_eV": {"r²SCAN": -1.83, "PBEsol": -1.78, "RPBE": -1.78}, "agreement": "The methods agree on the sign. In r²SCAN, PBEsol and RPBE that flux has a lower activation energy along the interface. They span 0.05 eV, or 3% of the largest."}, "log10_rates": {"about": "The common logarithm of (kT/h) exp(−E/kT), per second, with that activation energy as E. The prefactor is assumed, and entropies and correlation are left out, so it may be off by a few powers of ten.", "at_100_C": {"easiest direction": {"r²SCAN": -13.9, "PBEsol": -15.1, "RPBE": -10.1, "spread": 5.0}, "perfect crystal": {"r²SCAN": -22.8, "PBEsol": -24.0, "RPBE": -19.0, "spread": 5.0}}, "at_400_C": {"easiest direction": {"r²SCAN": -1.7, "PBEsol": -2.4, "RPBE": 0.4, "spread": 2.8}, "perfect crystal": {"r²SCAN": -6.6, "PBEsol": -7.3, "RPBE": -4.5, "spread": 2.8}}}}, "structures": {"of": "Ir in place of Cu, with one Cu vacancy, at the interface, relaxed in r²SCAN", "cell_A": [[7.5846, 4.379, 0.0], [-2.5282, 8.7579, 0.0], [0.9129, 1.7468, 23.9855]], "interface_at_z_A": 11.99, "symbols": "Ta Ta Ta Ta Ta Ta Ta Ta Ta Ta Cu Cu Cu Cu Cu Cu Cu Cu Cu Cu Cu Cu Cu Cu Ta Ta Ta Ta Ta Ta Ta Ta Ta Ta Ta Ta Ta Ta Ta Ta Ta Ta Ta Ta Ta Ta Ta Ta Ta Ta Ta Ta Ta Ta Cu Cu Cu Cu Cu Cu Cu Cu Cu Cu Cu Cu Cu Cu Cu Cu Cu Cu Cu Cu Cu Cu Cu Cu Cu Cu Cu Cu Cu Cu Cu Cu Cu Cu Cu Cu Cu Cu Cu Cu Cu Cu Cu Cu Cu Cu Cu Cu Cu Cu Cu Cu Cu Cu Cu Cu Cu Cu Cu Cu Cu Cu Cu Cu Cu Cu Cu Cu Cu Cu Cu Cu Cu Cu Cu Cu Cu Cu Cu Cu Cu Cu Ir", "lowest_form_A": [[3.62, 4.77, 20.0], [0.04, 10.9, 20.0], [2.33, 9.19, 20.1], [1.36, 6.51, 20.11], [0.34, 3.87, 20.05], [6.9, 5.65, 20.02], [3.34, 11.82, 20.03], [-0.98, 8.27, 20.04], [5.62, 10.02, 20.08], [4.63, 7.39, 20.05], [4.9, 8.84, 22.41], [6.29, 11.15, 22.4], [5.03, 13.2, 22.3], [6.22, 6.82, 22.32], [1.11, 6.77, 22.62], [0.08, 9.01, 22.3], [1.11, 2.26, 22.24], [7.39, 9.02, 22.46], [2.48, 8.84, 22.6], [1.38, 11.19, 22.22], [2.27, 4.45, 22.22], [3.82, 10.99, 22.42], [5.09, 4.63, 22.24], [3.55, 6.62, 22.31], [6.23, 7.93, 13.14], [5.24, 5.29, 13.09], [4.96, 12.29, 13.11], [3.98, 9.69, 13.18], [2.97, 7.03, 13.21], [1.88, 4.4, 13.15], [0.91, 1.78, 13.07], [1.66, 11.43, 12.83], [0.72, 8.78, 13.14], [-0.32, 6.17, 13.16], [0.3, 3.93, 15.44], [6.88, 5.7, 15.4], [-0.97, 8.33, 15.43], [5.62, 10.09, 15.46], [4.6, 7.45, 15.46], [3.59, 4.8, 15.39], [0.07, 10.94, 15.32], [3.32, 11.83, 15.35], [2.34, 9.21, 15.46], [1.32, 6.57, 15.49], [1.96, 4.35, 17.73], [0.95, 1.72, 17.7], [0.7, 8.74, 17.76], [-0.32, 6.1, 17.79], [6.25, 7.85, 17.76], [5.24, 5.22, 17.71], [1.7, 11.36, 17.69], [4.99, 12.24, 17.74], [3.97, 9.62, 17.78], [2.96, 6.99, 17.79], [5.33, 6.4, 0.51], [-1.01, 4.22, 0.6], [5.37, 10.82, 0.46], [6.61, 4.22, 0.4], [1.54, 4.19, 0.51], [0.27, 6.44, 0.61], [-0.95, 8.65, 0.39], [0.27, 2.02, 0.42], [2.82, 6.36, 0.56], [1.55, 8.63, 0.52], [2.83, 2.07, 0.35], [4.09, 8.58, 0.52], [2.82, 10.8, 0.43], [4.08, 4.23, 0.41], [6.64, 5.66, 2.52], [0.3, 3.47, 2.58], [-0.99, 5.67, 2.62], [5.37, 12.25, 2.5], [2.85, 3.48, 2.52], [1.55, 5.66, 2.61], [0.29, 7.88, 2.59], [1.59, 1.31, 2.49], [4.1, 5.65, 2.57], [2.81, 7.85, 2.58], [1.57, 10.07, 2.53], [5.33, 7.84, 2.6], [4.09, 10.05, 2.54], [5.38, 3.48, 2.5], [1.56, 7.11, 4.67], [2.83, 9.3, 4.63], [4.12, 2.74, 4.6], [2.84, 4.92, 4.64], [5.34, 9.29, 4.66], [4.12, 11.48, 4.58], [5.38, 4.92, 4.59], [4.08, 7.1, 4.65], [-0.96, 7.11, 4.64], [0.34, 0.55, 4.57], [6.63, 7.11, 4.61], [0.32, 9.32, 4.62], [1.6, 2.74, 4.6], [0.3, 4.92, 4.66], [2.82, 6.37, 6.75], [4.09, 8.53, 6.74], [2.86, 10.72, 6.67], [4.12, 4.19, 6.66], [6.64, 8.54, 6.72], [5.37, 10.72, 6.71], [6.66, 4.17, 6.62], [5.37, 6.37, 6.67], [0.32, 6.36, 6.75], [-0.94, 8.55, 6.68], [0.33, 2.0, 6.63], [1.58, 8.55, 6.73], [2.87, 2.0, 6.68], [1.59, 4.18, 6.71], [4.14, 5.65, 8.75], [5.41, 7.82, 8.79], [4.09, 9.96, 8.81], [2.86, 12.15, 8.66], [0.36, 3.42, 8.76], [-0.93, 5.61, 8.8], [5.34, 12.16, 8.72], [6.66, 5.61, 8.64], [1.6, 5.59, 8.88], [0.32, 7.8, 8.79], [1.58, 1.27, 8.7], [2.82, 7.78, 8.89], [1.6, 10.02, 8.78], [2.92, 3.46, 8.76], [5.46, 4.75, 10.63], [6.73, 6.93, 10.79], [5.38, 9.31, 10.91], [3.9, 11.35, 10.87], [1.81, 2.77, 10.82], [0.28, 4.7, 10.92], [5.37, 13.62, 10.76], [3.09, 4.92, 10.92], [-1.11, 7.12, 10.82], [4.28, 7.11, 10.94], [2.68, 9.22, 10.96], [0.23, 9.35, 10.73], [1.42, 6.96, 11.17]], "top_of_the_easiest_route_A": [[3.62, 4.77, 20.0], [0.04, 10.9, 20.0], [2.33, 9.19, 20.1], [1.36, 6.51, 20.11], [0.34, 3.87, 20.05], [6.9, 5.65, 20.02], [3.34, 11.82, 20.03], [-0.98, 8.27, 20.04], [5.62, 10.02, 20.08], [4.63, 7.39, 20.05], [4.9, 8.84, 22.41], [6.29, 11.15, 22.4], [5.03, 13.2, 22.3], [6.22, 6.82, 22.32], [1.11, 6.77, 22.62], [0.08, 9.01, 22.3], [1.11, 2.26, 22.24], [7.39, 9.02, 22.46], [2.48, 8.84, 22.6], [1.38, 11.19, 22.22], [2.27, 4.45, 22.22], [3.82, 10.99, 22.42], [5.09, 4.63, 22.24], [3.55, 6.62, 22.31], [6.07, 8.08, 13.13], [5.13, 5.43, 13.14], [4.83, 12.49, 13.17], [3.77, 9.82, 13.11], [2.88, 7.14, 13.12], [1.81, 4.51, 13.1], [0.79, 1.97, 13.12], [1.53, 11.55, 13.14], [0.56, 8.94, 13.02], [-0.48, 6.3, 13.1], [0.21, 4.05, 15.42], [6.81, 5.78, 15.42], [-1.0, 8.41, 15.41], [5.52, 10.17, 15.44], [4.51, 7.54, 15.42], [3.5, 4.92, 15.41], [-0.04, 11.04, 15.41], [3.24, 11.92, 15.45], [2.23, 9.29, 15.43], [1.24, 6.66, 15.42], [1.91, 4.39, 17.74], [0.9, 1.76, 17.72], [0.65, 8.77, 17.75], [-0.36, 6.14, 17.78], [6.2, 7.91, 17.75], [5.19, 5.28, 17.73], [1.65, 11.41, 17.73], [4.96, 12.26, 17.74], [3.93, 9.64, 17.77], [2.91, 7.02, 17.75], [5.42, 6.35, 0.52], [-0.91, 4.16, 0.62], [5.47, 10.77, 0.46], [6.7, 4.17, 0.41], [1.62, 4.13, 0.49], [0.37, 6.38, 0.63], [-0.86, 8.6, 0.38], [0.36, 1.97, 0.42], [2.91, 6.3, 0.54], [1.65, 8.58, 0.53], [2.92, 2.02, 0.35], [4.19, 8.53, 0.51], [2.92, 10.75, 0.43], [4.17, 4.17, 0.42], [6.8, 5.57, 2.54], [0.46, 3.36, 2.58], [-0.82, 5.57, 2.63], [5.55, 12.16, 2.5], [3.0, 3.38, 2.51], [1.72, 5.54, 2.59], [0.46, 7.78, 2.59], [1.75, 1.21, 2.49], [4.26, 5.55, 2.58], [2.99, 7.75, 2.56], [1.74, 9.97, 2.52], [5.51, 7.74, 2.63], [4.27, 9.96, 2.53], [5.54, 3.39, 2.51], [1.81, 6.95, 4.62], [3.1, 9.16, 4.59], [4.36, 2.6, 4.58], [3.07, 4.76, 4.64], [5.6, 9.15, 4.69], [4.37, 11.36, 4.58], [5.62, 4.79, 4.61], [4.33, 6.96, 4.67], [-0.71, 6.98, 4.65], [0.57, 0.42, 4.6], [6.88, 6.96, 4.68], [0.57, 9.17, 4.6], [1.83, 2.58, 4.61], [0.54, 4.75, 4.67], [3.16, 6.16, 6.72], [4.44, 8.35, 6.75], [3.19, 10.56, 6.62], [4.43, 3.97, 6.66], [6.97, 8.36, 6.8], [5.7, 10.57, 6.73], [6.98, 4.01, 6.66], [5.7, 6.18, 6.73], [0.63, 6.14, 6.69], [-0.61, 8.37, 6.68], [0.66, 1.8, 6.74], [1.94, 8.36, 6.62], [3.18, 1.79, 6.66], [1.9, 3.94, 6.72], [4.53, 5.31, 8.74], [5.78, 7.59, 8.87], [4.48, 9.8, 8.77], [3.28, 11.93, 8.67], [0.73, 3.15, 8.99], [-0.56, 5.46, 8.85], [5.79, 12.0, 8.79], [7.04, 5.39, 8.78], [1.98, 5.28, 8.74], [0.83, 7.57, 8.64], [2.03, 0.98, 8.79], [3.27, 7.53, 8.84], [1.99, 9.74, 8.66], [3.28, 3.12, 8.77], [5.98, 4.31, 10.83], [6.8, 6.61, 10.95], [4.67, 8.6, 10.87], [2.39, 2.17, 10.98], [-0.03, 4.52, 11.02], [-0.07, 7.48, 10.76], [5.86, 13.52, 10.87], [3.46, 4.27, 10.92], [1.84, 6.15, 10.91], [2.16, 8.56, 10.87], [4.34, 6.4, 10.84], [2.47, 10.89, 10.76], [5.23, 10.93, 11.14]]}, "notes_on_the_results": {"doubts": ["For Ir in place of Cu, with one Cu vacancy, at the interface: at its highest point in either direction the two sides have sheared by 0.7 Å, which one defect couldn't do to a wide interface, so that barrier may depend on the cell's width.", "For Ir in place of Cu, with one Cu vacancy, at the interface: its highest hop along [-101] moves 4 atoms at once, by 7.7 Å in all, in a cell only 8.8 Å wide, so its barrier may depend on that width.", "For Ir in place of Cu, with one Cu vacancy, at the interface: its highest hop along [1-21] moves 4 atoms at once, by 7.7 Å in all, in a cell only 8.8 Å wide, so its barrier may depend on that width."]}, "run_times": ["search for forms and paths on the learned potential PET-MAD, 17 runs (107 to 138 atoms): 2 to 4,444 s each on 8 vCPUs (AMD EPYC, Intel Xeon).", "search for forms and paths on the learned potential PET-MAD, 2 runs (137 to 139 atoms): 3,073 to 6,324 s each on 16 vCPUs (Intel Xeon).", "force constants on the learned potential PET-MAD, from which DFT's optimiser starts, 14 runs (137 to 138 atoms): 39 to 273 s each on 8 vCPUs (AMD EPYC, Intel Xeon).", "r²SCAN relaxations of forms, paths and saddles in the DFT code, 16 runs (137 to 138 atoms): 27 to 498 s each on one H100.", "r²SCAN single point, with a search for lower electronic states, in the DFT code, 17 runs (107 to 138 atoms): 41 to 84 s each on one H100.", "PBEsol stresses of the perfect crystal, for its lattice, in the DFT code (1 atoms): 4 s on 16 vCPUs (AMD EPYC).", "PBEsol single point, with a search for lower electronic states, in the DFT code, 5 runs (137 to 138 atoms): 27 to 35 s each on one H100.", "RPBE stresses of the perfect crystal, for its lattice, in the DFT code (1 atoms): 5 s on 16 vCPUs (AMD EPYC).", "RPBE single point, with a search for lower electronic states, in the DFT code, 5 runs (137 to 138 atoms): 29 to 31 s each on one H100.", "PBEsol single point, with a search for lower electronic states, in the DFT code (138 atoms): 25 s on one H200.", "RPBE single point, with a search for lower electronic states, in the DFT code (138 atoms): 27 s on one H200.", "r²SCAN relaxations of forms, paths and saddles in the DFT code, 7 runs (107 to 108 atoms): 283 to 563 s each on 8 vCPUs (AMD EPYC 9755).", "PBEsol single point, with a search for lower electronic states, in the DFT code, 5 runs (107 to 108 atoms): 311 to 838 s each on 8 vCPUs (AMD EPYC, AMD EPYC 9755).", "RPBE single point, with a search for lower electronic states, in the DFT code, 5 runs (107 to 108 atoms): 339 to 964 s each on 8 vCPUs (AMD EPYC, AMD EPYC 9755).", "r²SCAN single point, with a search for lower electronic states, in the DFT code (108 atoms): 474 s on 16 vCPUs (AMD EPYC)."]}